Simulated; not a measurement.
{"formula": "LaZr3F15", "space_group": "R3m", "property": "Raman spectrum", "method": {"name": "harmonic modes at Γ, from force constants, Born charges and Raman tensors by perturbation theory in r²SCAN, with Placzek's formula for a powder's areas at 532 nm and 300 K, off resonance", "program": "The DFT code, with our own scripts for the modes, their symmetries and their areas", "known_error": "In our tests on 40 insulators, half of 110 measured Raman lines were met within 1.4%, and nine in ten within 7%; the line of largest area was the one that is measured strongest in 8 of 10 crystals (whose spectra we took from memory), and no efficiency was set against a measured one."}, "notes": ["Strongest means of largest area. Widths aren't calculated, and a narrow line may stand taller.", "Only a few kinds of bond are examined in naming a mode's motion, so it may also stretch others.", "Stability away from Γ wasn't calculated.", "The remaining notes are on the crystal's structure and ground state.", "The gap of a halide in r²SCAN is typically 25 to 35% too narrow, by our tests."], "caution": "Some of these results are doubtful; see the notes after them.", "structure": {"cell": {"a": 12.407, "c": 6.213}, "sites": [["La", "3a", 0, 0, 0.0217], ["Zr", "9b", 0.1442, 0.8558, 0.5161], ["F", "9b", 0.0741, 0.9259, 0.3107], ["F", "9b", 0.0801, 0.9199, 0.755], ["F", "9b", 0.2189, 0.7811, 0.7028], ["F", "18c", 0.0802, 0.3746, 0.2954]], "relaxed_in": "r²SCAN", "starting_structure": "a calculated one from the Open Quantum Materials Database"}, "values": {"lines_allowed_by_symmetry": 29, "strongest_line_cm-1": 649, "strongest_line_percent_of_area": 29, "strongest_line_efficiency_1e-9_per_cm_per_sr": 17, "total_efficiency_1e-9_per_cm_per_sr": 59, "lines": [{"frequency_cm-1": 20, "symmetry": "E", "area_percent_of_strongest": null, "kinetic_energy_and_motion": "F 93%"}, {"frequency_cm-1": 95, "symmetry": "E", "area_percent_of_strongest": 2, "kinetic_energy_and_motion": "F 92%"}, {"frequency_cm-1": 102, "symmetry": "A1", "area_percent_of_strongest": 15, "kinetic_energy_and_motion": "F 93%"}, {"frequency_cm-1": 110, "symmetry": "E", "area_percent_of_strongest": 3, "kinetic_energy_and_motion": "Zr 51%, F 31%, La 18%"}, {"frequency_cm-1": 130, "symmetry": "E", "area_percent_of_strongest": "<1", "kinetic_energy_and_motion": "F 77%"}, {"frequency_cm-1": 161, "symmetry": "E", "area_percent_of_strongest": 14, "kinetic_energy_and_motion": "F 78%"}, {"frequency_cm-1": 173, "symmetry": "A1", "area_percent_of_strongest": 8, "kinetic_energy_and_motion": "F 41%, La 31%, Zr 28%"}, {"frequency_cm-1": 174, "symmetry": "E", "area_percent_of_strongest": 4, "kinetic_energy_and_motion": "F 87%"}, {"frequency_cm-1": 184, "symmetry": "E", "area_percent_of_strongest": 3, "kinetic_energy_and_motion": "F 70%, Zr 28%"}, {"frequency_cm-1": 184, "symmetry": "E", "area_percent_of_strongest": 29, "kinetic_energy_and_motion": "F 94%"}, {"frequency_cm-1": 185, "symmetry": "A1", "area_percent_of_strongest": 3, "kinetic_energy_and_motion": "F 41%, Zr 39%, La 20%"}, {"frequency_cm-1": 191, "symmetry": "A1", "area_percent_of_strongest": 3, "kinetic_energy_and_motion": "F 74%"}, {"frequency_cm-1": 205, "symmetry": "A1", "area_percent_of_strongest": 34, "kinetic_energy_and_motion": "F 94%"}, {"frequency_cm-1": 207, "symmetry": "E", "area_percent_of_strongest": 6, "kinetic_energy_and_motion": "F 83%"}, {"frequency_cm-1": 253, "symmetry": "A1", "area_percent_of_strongest": 27, "kinetic_energy_and_motion": "F 70%, Zr 20%"}, {"frequency_cm-1": 268, "symmetry": "E", "area_percent_of_strongest": 14, "kinetic_energy_and_motion": "F 59%, Zr 24%, La 17%"}, {"frequency_cm-1": 289, "symmetry": "E", "area_percent_of_strongest": 2, "kinetic_energy_and_motion": "F 51%, Zr 47%"}, {"frequency_cm-1": 308, "symmetry": "E", "area_percent_of_strongest": 15, "kinetic_energy_and_motion": "F 94%"}, {"frequency_cm-1": 312, "symmetry": "A1", "area_percent_of_strongest": 7, "kinetic_energy_and_motion": "F 86%"}, {"frequency_cm-1": 338, "symmetry": "A1", "area_percent_of_strongest": 15, "kinetic_energy_and_motion": "F 98%; stretches Zr–F"}, {"frequency_cm-1": 364, "symmetry": "E", "area_percent_of_strongest": 3, "kinetic_energy_and_motion": "F 98%; stretches Zr–F"}, {"frequency_cm-1": 372, "symmetry": "E", "area_percent_of_strongest": 4, "kinetic_energy_and_motion": "F 98%"}, {"frequency_cm-1": 430, "symmetry": "E", "area_percent_of_strongest": 1, "kinetic_energy_and_motion": "F 87%; stretches Zr–F"}, {"frequency_cm-1": 490, "symmetry": "E", "area_percent_of_strongest": 19, "kinetic_energy_and_motion": "F 95%; stretches Zr–F"}, {"frequency_cm-1": 491, "symmetry": "A1", "area_percent_of_strongest": 6, "kinetic_energy_and_motion": "F 91%; stretches Zr–F"}, {"frequency_cm-1": 519, "symmetry": "A1", "area_percent_of_strongest": 3, "kinetic_energy_and_motion": "F 74%, Zr 26%; stretches Zr–F"}, {"frequency_cm-1": 541, "symmetry": "E", "area_percent_of_strongest": 4, "kinetic_energy_and_motion": "F 72%, Zr 28%; stretches Zr–F"}, {"frequency_cm-1": 609, "symmetry": "E", "area_percent_of_strongest": 5, "kinetic_energy_and_motion": "F 100%; stretches Zr–F"}, {"frequency_cm-1": 649, "symmetry": "A1", "area_percent_of_strongest": 100, "kinetic_energy_and_motion": "F 99%; stretches Zr–F"}], "optical_modes_by_where_symmetry_allows_them": {"Raman and infrared": "11A1 + 18E", "neither Raman nor infrared": "7A2"}, "mean_electronic_permittivity": 2.44}, "ground_state": {"method": "r²SCAN", "program": "dft", "energy_above_hull_meV_per_atom": 23, "magnetic_order": "none"}, "notes_on_the_results": {"notes": ["Its lines under 50 cm⁻¹ aren't counted among the strongest, in the shares or in the efficiencies. They lie close to the laser's own line, and their areas go nearly as the inverse square of an unsure frequency. As calculated, and in percent of the strongest line above 50 cm⁻¹, the area is 95 at 20 cm⁻¹.", "In the vibration at 649 cm⁻¹, with the largest move of an atom taken as 0.1 Å, the first-order changes of length include 0.00 to +0.10 Å for Zr–F (1.97 to 2.20 Å long, and changing most at 1.97) and −0.10 to −0.06 Å for La–F (2.39 to 2.46 Å long, and changing most at 2.40).", "For the three strongest lines above 50 cm⁻¹, the sites with at least 15% of the kinetic energy are: F1 (52%), F3 (27%) and F2 (20%) in the A1 line at 649 cm⁻¹; F3 (81%) in the A1 line at 205 cm⁻¹; F3 (36%), F1 (26%) and F4 (22%) in the E line at 184 cm⁻¹. An element's sites are numbered in the structure's order.", "The polar mode at 20 cm⁻¹ is so soft that a small error in the forces would move it far.", "Polar modes are given at their transverse frequencies, with only the Raman area that is scattered within about 15 cm⁻¹ of those. Their longitudinal and oblique waves scatter at other frequencies, up to 659 cm⁻¹, and are left out of the lines, the total and the shares."]}, "run_times": {"this_property": ["r²SCAN DFPT Γ-point phonons, permittivity and Born charges with their ground state (19 atoms, 54 k-points, further k-points of its own for the field's response): 60 s on 16 vCPUs (Intel Xeon).", "r²SCAN DFPT Raman tensors and χ⁽²⁾ with their ground state (19 atoms, 3×3×3 k-mesh, further k-points of its own for the field's response): 2.1 min on 16 vCPUs (Intel Xeon).", "Together these used 50 vCPU-minutes."]}}